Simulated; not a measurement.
{"formula": "NaTlReF6", "space_group": "P-31c", "property": "relaxed structure and formation energy", "method": {"name": "r²SCAN", "program": "our DFT code", "known_error": "On oxides and halides in our tests, it missed measured formation enthalpies by 0.07 eV per atom and volumes by 1% on average. Its competing phases and elements may have used any of our builds. Put on one zero, their energies agreed within 0.13 meV per atom in nine of ten, but about one magnetic run in fifty ended in another state."}, "notes": ["A learned potential took the relaxation's first steps, and DFT finished it. No distortion of lower symmetry was looked for, except any that an order of spins or orbitals brings, so the crystal may be unstable against one.", "The values with spin–orbit coupling rest on a further run, with no atom moved and the spins started along c. All the others leave it out. In our tests on six compounds, our DFT code and VASP differed by 0.01 eV per atom on average in the coupling's effect on the formation energy.", "The hull is built from a list of measured and predicted phases of these elements, in the same method. Most of those were relaxed by a learned potential and then loosely by DFT, which in a few left the potential's cell as it was.", "In our tests the cohesive energies of 22 transition metals missed by 0.4 eV per atom on average, and a compound carries its elements' errors in proportion.", "Without spin–orbit coupling, which lowers free atoms of Tl, Pb, Bi and Po, the cohesive energy is too high.", "The formation energy is relative to bcc Na, hcp Tl, hcp Re and F₂ molecules.", "Our list of phases has no other structure of this formula, so none was compared.", "With spin–orbit coupling a gap in r²SCAN is usually too narrow, so it needn't be nearer the real one than the gap without.", "The magnetic orders were compared without spin–orbit coupling, which is strong on Re, and can change which is lowest.", "r²SCAN can choose the wrong magnetic order, or give one to a crystal that really has none."], "caution": "Some of these results are doubtful; see the notes after them.", "structure": {"cell": {"a": 5.766, "c": 11.521}, "sites": [["Na", "2c", "1/3", "2/3", 0.25], ["Tl", "2b", 0, 0, 0], ["Re", "2d", "2/3", "1/3", 0.25], ["F", "12i", 0.0437, 0.391, 0.655]], "relaxed_in": "r²SCAN", "before_relaxation": {"source": "a calculated one from the Alexandria database", "space_group": "P-31c", "cell": {"a": 5.906, "c": 11.456}, "sites": [["Na", "2c", "1/3", "2/3", 0.25], ["Tl", "2b", 0, 0, 0], ["Re", "2d", "2/3", "1/3", 0.25], ["F", "12i", 0.0459, 0.394, 0.6536]]}}, "values": {"formation_energy_eV_per_atom": -2.45, "energy_above_hull_meV_per_atom": 28, "cohesive_energy_eV_per_atom": 4.23, "band_gap_eV": 2.72, "gap_is_direct": true, "least_direct_gap_eV": 2.72, "density_g_per_cm3": 5.28, "volume_Å3_per_atom": 18.43, "magnetic_order": "antiferromagnetic", "kind_of_order_is_decided_in_this_method": false, "net_moment_μB_per_formula_unit": 0.0, "formation_energy_with_spin_orbit_eV_per_atom": -2.42, "band_gap_with_spin_orbit_eV": 2.28, "dimensions_of_bonding": 3, "is_polar": false, "nearest_neighbours_Å": {"Re–F": 1.96, "Na–F": 2.3, "Tl–F": 2.79}, "neighbours": {"Na": "6 F at 2.30 Å [NaF₆ octahedron, angles 70 to 99°]", "Tl": "6 F at 2.79 Å [TlF₆ octahedron, angles 83 to 97°]", "Re": "6 F at 1.96 Å [ReF₆ octahedron, angles 85 to 92°]", "F": "1 Re at 1.96 Å, 1 Na at 2.30 Å and 1 Tl at 2.79 Å"}, "shortest_distances_of_other_pairs_Å": {"Na–Re": 3.33}, "lowest_mixture_of_other_formulas": [{"formula": "Na2ReF6", "space_group": "P4_2/mnm", "share_of_atoms": 0.5, "formation_energy_eV_per_atom": -2.711, "structure_is_from": "OQMD"}, {"formula": "Tl2ReF6", "space_group": "P-3m1", "share_of_atoms": 0.5, "formation_energy_eV_per_atom": -2.245, "structure_is_from": "OQMD"}], "energy_above_that_mixture_meV_per_atom": 28}, "notes_on_the_results": {"notes": ["The lowest orders that were compared lie within 1 meV per magnetic atom of each other, so in this method the crystal would order only below about 10 K, if at all, unless other pairs of spins couple more strongly.", "Through its 6 F, Na shares edges with 3 Re, and corners with 6 Tl. Through its 6 F, Tl shares corners with 6 Na and 6 Re. Through its 6 F, Re shares edges with 3 Na, and corners with 6 Tl.", "The magnetic order is undecided, since the lowest states are too close to rank with confidence.", "The gap depends on the order: in r²SCAN and on the same k-points, another state, with a net moment of 3.0 μB per formula unit, has a gap that is 0.14 eV narrower.", "The band gap is direct, at L.", "Without a U, the gap in r²SCAN of a compound with moments on an open d shell can be several times too narrow."]}, "run_times": {"relaxation_and_ground_state": ["The learned potential PET-MAD, first guess at the structure, which DFT may not use (18 atoms): 16 s on 4 vCPUs (AMD EPYC).", "Our DFT code, r²SCAN single point, 4 runs (18 atoms, 32 k-points): from 11 s (light settings) to 20 s (spin-polarised, light settings) on 4 vCPUs (Intel Xeon), summing to 62 s.", "Our DFT code, r²SCAN single point, 4 runs (36 atoms, 16 k-points, spin-polarised, light settings): 13 to 18 s each on 16 vCPUs (Intel Xeon), summing to 64 s.", "Our DFT code, r²SCAN relaxation, 3 runs (18 atoms, spin-polarised): from 20 s (150 k-points, 2 steps) to 25 s (32 k-points, 7 steps) on 16 vCPUs (Intel Xeon), summing to 65 s.", "Our DFT code, r²SCAN single point with band energies, 2 runs (18 atoms, 150 k-points, spin-polarised): 32 s (bands at 40 k-points) and 41 s (bands at 43 k-points) on 16 vCPUs (Intel Xeon).", "Our DFT code, r²SCAN single point with band energies (18 atoms, 32 k-points, bands at 10 k-points, spin-polarised): 27 s on 4 vCPUs (Intel Xeon).", "Our DFT code, r²SCAN+SOC single point with band energies, 2 runs (18 atoms, 32 k-points): 9 s (with a search for the band edges over many further k-points) and 24 s (bands at 10 k-points) on 16 vCPUs.", "Together these used 70 vCPU-minutes."]}}